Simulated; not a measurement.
{"material": "amorphous Zn₇₅Sn₁₆In₉ oxide", "family": "amorphous oxide semiconductors", "design": {"base": "Zn", "second": "In", "second_percent": 9, "third": "Sn", "third_percent": 16, "fourth": null, "fourth_percent": 0}, "nominal_atomic_percent": {"In": 4.08, "O": 54.65, "Sn": 7.26, "Zn": 34.01}, "method": "One cell of this glass, which learned potentials quenched from the melt and DFT then relaxed. One cell's values scatter about the glass's. Springs kept the hot anions from pairing. So fast a quench leaves more disorder than a real glass has, and the composition may really crystallise or unmix. VASP then calculated the cells in r²SCAN+rVV10 at one k-point, without spin. A cell counts as relaxed if no force is over 0.15 eV/Å. A learned potential proposes how the ions follow a strain or a field, and directions in which it slides are pinned. That can leave one cell's modulus a fifth too high. The moduli are Voigt's averages, an upper bound. Neighbours are counted within 1.32 times the cation's usual distance to its three nearest anions, and their means are over the cations. The mean bond length averages each kind of bond's median. The formation energy is from the elements' crystals and molecules, whose runs had their own cutoff and k-meshes, with no correction. The electrons' responses are plain r²SCAN's. ε∞ is from our DFT code, by perturbation theory on a 3×3×3 mesh, with the cells as VASP had relaxed them. The ions' part of κ is VASP's, with Born charges from a finite field at one k-point. The spectrum is VASP's, of independent electrons on a 3×3×3 mesh, with the empty bands raised by HSE06's shift. Tauc's line is fitted where α is 30,000 to 200,000 per cm, and no gap is given where it ends well below the cells' lowest transitions. The index is at 633 nm, from our DFT code's ε∞, with that spectrum's dispersion.", "check_against_measurements": {"summary": "Against measurements on dense films and bulk glasses of oxides and oxynitrides, this method's mean error, and its root-mean-square error in a change, were: density 1% low and 5% (45 cases); Young's modulus 18% low and 21% (29 cases); index 1% high and 3% (34 cases); dielectric constant κ 3% low and 37% (76 cases); Tauc gap 13% low and 23% (31 cases, and 1 with no value). Over amorphous materials of all sorts, they were 1% high and 2% for 50 bond lengths, and 1% high and 13% for 53 coordination numbers. No formation energy or thermal conductivity was compared. Those cases had ε∞ from VASP's finite field at one k-point, so the index and κ with our DFT code's ε∞ haven't been compared with measurements.", "properties": {"density": {"bar": "met", "least_change_taken_as_resolved": "12%"}, "Young's modulus": {"bar": "missed, with an error in a change of 21% (23% among films), against a bar of 11% and 64% for predicting no change", "least_change_taken_as_resolved": "26%"}, "refractive index": {"bar": "missed, with an error in a change of 4.1% among films, against a bar of 3.5% and 19% for predicting no change", "least_change_taken_as_resolved": "7%"}, "dielectric constant κ": {"bar": "missed, with an error in a change of 37% (45% among films), against a bar of 15% and 90% for predicting no change", "least_change_taken_as_resolved": "57%"}, "mean bond length": {"bar": "missed, with an error in a change of 2.7% among films, against a bar of 2% and 22% for predicting no change", "least_change_taken_as_resolved": "4%"}, "mean coordination number": {"bar": "missed, with an error in a change of 13% (15% among films), against a bar of 10% and 69% for predicting no change", "least_change_taken_as_resolved": "17%"}}}, "atoms_in_the_cell": {"In": 4, "O": 53, "Sn": 7, "Zn": 33}, "density_g_per_cm3": 5.946, "youngs_modulus_gpa": 99.595, "mean_coordination": 4.636, "mean_bond_length_angstrom": 2.028, "formation_energy_ev_per_atom": -1.603, "static_dielectric_constant": 14.241, "refractive_index": 2.139, "bulk_modulus_gpa": 104.847, "shear_modulus_gpa": 37.116, "electronic_dielectric_constant": 4.286, "hse06_gap_between_levels_at_gamma_ev": 2.191, "failures": [], "structure_from_the_learned_potential": {"cubic_cell_side_angstrom": 10.654, "positions_angstrom": {"In": [[10.423, 9.649, 3.574], [2.002, 3.22, 6.643], [9.779, 9.3, 8.866], [2.415, 5.097, 3.664]], "O": [[10.268, 7.632, 4.283], [3.959, 9.258, 2.793], [1.33, 2.201, 0.068], [9.18, 5.754, 2.346], [1.024, 0.609, 2.689], [10.472, 9.726, 6.957], [3.998, 3.336, 5.72], [3.631, 5.371, 7.891], [4.688, 9.638, 8.498], [8.979, 0.042, 4.85], [0.619, 3.637, 8.198], [6.675, 4.753, 1.151], [4.046, 1.957, 0.629], [2.661, 10.089, 0.354], [1.654, 9.455, 4.718], [6.203, 5.17, 6.669], [3.643, 6.527, 4.684], [6.293, 0.094, 4.396], [8.872, 5.068, 5.964], [0.853, 8.294, 9.618], [9.149, 3.086, 0.14], [6.815, 1.904, 1.85], [5.842, 1.971, 7.106], [3.477, 4.666, 1.605], [9.011, 2.784, 3.369], [2.205, 0.047, 8.358], [7.177, 8.123, 2.6], [8.293, 8.673, 10.16], [8.072, 7.58, 5.89], [3.606, 7.339, 10.319], [8.515, 4.936, 8.702], [9.23, 2.007, 7.729], [7.61, 9.956, 7.658], [10.066, 0.408, 10.074], [6.62, 2.667, 4.444], [3.367, 2.522, 8.226], [3.825, 0.22, 5.934], [6.372, 7.328, 8.624], [1.557, 4.978, 5.613], [3.627, 1.623, 3.497], [8.774, 0.086, 2.112], [6.988, 0.805, 9.812], [6.89, 5.468, 3.9], [10.42, 8.789, 1.639], [2.756, 8.129, 7.272], [5.713, 9.571, 0.495], [0.902, 1.804, 5.462], [9.681, 7.204, 7.964], [5.634, 8.314, 5.342], [1.939, 6.837, 2.516], [5.598, 4.283, 9.449], [1.061, 3.763, 2.68], [0.58, 5.564, 0.274]], "Sn": [[2.689, 8.92, 9.233], [7.801, 6.362, 7.476], [4.978, 1.653, 5.013], [4.888, 3.804, 7.583], [6.573, 9.318, 9.331], [10.464, 2.305, 9.461], [7.819, 1.14, 3.519]], "Zn": [[8.774, 6.323, 4.307], [9.645, 4.02, 7.278], [10.616, 6.447, 9.436], [7.335, 9.385, 5.799], [10.065, 7.935, 6.15], [3.267, 0.394, 2.039], [4.191, 0.783, 7.78], [2.384, 3.048, 1.429], [7.33, 3.744, 2.678], [10.003, 0.864, 6.306], [4.415, 8.962, 6.566], [2.402, 6.07, 0.714], [8.404, 8.946, 1.392], [2.241, 0.647, 4.473], [0.683, 10.361, 0.836], [0.035, 6.96, 2.156], [10.175, 4.309, 1.459], [5.66, 0.877, 0.646], [1.733, 9.773, 6.643], [4.829, 6.262, 9.123], [5.569, 6.386, 4.994], [4.178, 8.593, 1.039], [2.806, 1.376, 9.813], [2.729, 6.299, 6.472], [7.428, 1.274, 7.979], [7.327, 4.13, 5.372], [7.554, 4.289, 10.158], [7.213, 6.348, 2.063], [8.361, 1.231, 0.56], [0.205, 2.273, 3.561], [2.729, 8.102, 3.804], [5.757, 9.037, 3.487], [4.953, 3.839, 0.643]]}}, "structure_relaxed_by_dft": {"cubic_cell_side_angstrom": 10.626, "positions_angstrom": {"In": [[10.401, 9.628, 3.564], [2.004, 3.214, 6.624], [9.757, 9.262, 8.84], [2.413, 5.081, 3.662]], "O": [[10.254, 7.612, 4.252], [3.937, 9.231, 2.795], [1.315, 2.17, 0.096], [9.142, 5.743, 2.318], [1.031, 0.616, 2.683], [10.439, 9.706, 6.936], [3.985, 3.342, 5.69], [3.609, 5.355, 7.876], [4.671, 9.613, 8.475], [8.948, 0.045, 4.833], [0.645, 3.632, 8.191], [6.649, 4.755, 1.135], [4.031, 1.946, 0.629], [2.653, 10.052, 0.355], [1.64, 9.432, 4.712], [6.185, 5.158, 6.655], [3.628, 6.503, 4.69], [6.274, 0.096, 4.384], [8.854, 5.055, 5.941], [0.85, 8.25, 9.595], [9.118, 3.074, 0.137], [6.789, 1.909, 1.836], [5.832, 1.968, 7.071], [3.478, 4.644, 1.633], [8.991, 2.777, 3.346], [2.182, 0.056, 8.346], [7.168, 8.113, 2.613], [8.269, 8.639, 10.134], [8.054, 7.56, 5.853], [3.597, 7.304, 10.289], [8.509, 4.927, 8.673], [9.204, 2.027, 7.703], [7.589, 9.928, 7.631], [10.018, 0.408, 10.029], [6.611, 2.66, 4.432], [3.364, 2.51, 8.204], [3.81, 0.226, 5.922], [6.358, 7.316, 8.591], [1.524, 4.962, 5.603], [3.629, 1.626, 3.476], [8.756, 0.09, 2.101], [6.947, 0.795, 9.775], [6.867, 5.452, 3.89], [10.405, 8.774, 1.633], [2.731, 8.117, 7.259], [5.688, 9.527, 0.496], [0.907, 1.789, 5.46], [9.664, 7.189, 7.927], [5.616, 8.294, 5.335], [1.944, 6.819, 2.508], [5.588, 4.254, 9.423], [1.062, 3.754, 2.692], [0.577, 5.533, 0.272]], "Sn": [[2.68, 8.892, 9.217], [7.786, 6.352, 7.447], [4.968, 1.655, 4.999], [4.873, 3.798, 7.564], [6.555, 9.296, 9.302], [10.441, 2.303, 9.439], [7.792, 1.142, 3.5]], "Zn": [[8.756, 6.312, 4.275], [9.654, 4.025, 7.252], [10.589, 6.403, 9.391], [7.328, 9.373, 5.762], [10.045, 7.926, 6.115], [3.244, 0.372, 2.039], [4.201, 0.781, 7.771], [2.387, 3.019, 1.447], [7.317, 3.76, 2.668], [9.963, 0.87, 6.296], [4.388, 8.936, 6.543], [2.4, 6.043, 0.707], [8.392, 8.919, 1.389], [2.251, 0.644, 4.465], [0.674, 10.35, 0.821], [0.045, 6.933, 2.115], [10.141, 4.28, 1.468], [5.638, 0.856, 0.658], [1.721, 9.773, 6.625], [4.827, 6.243, 9.101], [5.548, 6.368, 4.996], [4.159, 8.537, 1.052], [2.798, 1.379, 9.787], [2.679, 6.296, 6.475], [7.417, 1.276, 7.947], [7.308, 4.115, 5.364], [7.537, 4.272, 10.123], [7.178, 6.343, 2.055], [8.331, 1.221, 0.542], [0.207, 2.273, 3.575], [2.712, 8.073, 3.816], [5.733, 9.018, 3.481], [4.945, 3.816, 0.655]]}}, "run_times": ["r²SCAN response to a field in our DFT code, 4 runs (97 to 99 atoms): 27 to 32 s each on one H100."]}